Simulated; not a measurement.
{"formula": "C", "space_group": "P6_3/mmc", "property": "the elastic constants, and the bulk, shear and Young's moduli", "method": {"name": "small strains, starting from the crystal as relaxed in PBEsol", "program": "our DFT code", "run_in": "PBEsol", "as_run": ["Our DFT code strained the relaxed crystal, in PBEsol."], "by_quantity": ["elastic constant C₁₁, elastic constant C₁₂, elastic constant C₁₃, elastic constant C₃₃, elastic constant C₄₄, elastic constant C₆₆: PBEsol; from a calculation that gave no moduli"], "in_general": "The cell is strained slightly along each independent direction, its atoms are relaxed, and the elastic constants are read from the stresses, in the ground state's own method and magnetic order. The moduli are Hill's means for a dense polycrystal at 0 K. They say how a perfect crystal gives at first, and nothing of when it yields or breaks. Our DFT code, VASP or ABINIT gives the forces and stresses, and our own scripts fit the constants to them. Outside our DFT code they also relax the atoms, and they correct VASP's stress for its cutoff."}, "notes": ["Our DFT code strained the relaxed crystal, in PBEsol."], "caution": "Some of these results are doubtful; see the notes after them.", "values": {"bulk_modulus_in_GPa": null, "shear_modulus_in_GPa": null, "Young's_modulus_in_GPa": null}, "structure": {"cell": {"a": 2.459, "c": 7.283}, "sites": [["C", "2b", 0, 0, 0.25], ["C", "2c", "1/3", "2/3", 0.25]], "relaxed_in": "PBEsol", "starting_structure": "a measured one from the Crystallography Open Database"}, "notes_on_the_results": {"notes": ["Elastic constants in GPa (atoms relaxed under strains of about 2%, x along a and y in the plane of a and b): C₁₁ = 978, C₁₂ = 186, C₁₃ = −0.8, C₃₃ = 7.8, C₄₄ = 1.5.", "Hill's mean would give a bulk modulus of 133 GPa and a shear modulus of 101 GPa. Those may be far off, and don't count as results, since the strain ε₄ costs too little to tell whether the crystal is mechanically stable."]}, "run_times": {"this_calculation": ["Our DFT code, PBEsol relaxation in a fixed cell for the elastic constants, 4 runs (4 atoms, 9,000 k-points): from 1 s (1 step) to 26 s (6 steps) on 16 vCPUs, summing to 53 s."]}}